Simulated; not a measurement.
{"formula": "LaAu2Sn2", "space_group": "P2_1/m", "property": "relaxed structure and formation energy", "method": {"name": "r²SCAN", "program": "our DFT code", "known_error": "On alloys and other crystals with few anions or none in our tests, it missed measured formation enthalpies by 0.05 eV per atom and volumes by 1.5% on average. Its competing phases and elements may have used any of our builds. Put on one zero, their energies agreed within 0.13 meV per atom in nine of ten, but about one magnetic run in fifty ended in another state."}, "notes": ["The values with spin–orbit coupling rest on a further run, with no atom moved. All the others leave it out. In our tests on six compounds, our DFT code and VASP differed by 0.01 eV per atom on average in the coupling's effect on the formation energy.", "The hull is built from a list of measured and predicted phases of these elements, in the same method. Most of those were relaxed by a learned potential and then loosely by DFT, which in a few left the potential's cell as it was.", "In our tests the cohesive energies of 22 transition metals missed by 0.4 eV per atom on average, and a compound carries its elements' errors in proportion.", "The states at the Fermi level are averaged over about 0.1 eV.", "A label such as Au1 counts that element's sites, in the structure's order.", "The formation energy is relative to double hcp La, fcc Au and grey Sn.", "r²SCAN puts grey tin, the reference for Sn, about 0.1 eV per atom too far below white tin, the metal (against the real difference in Mehl et al., arXiv:2010.07168). So a metal's formation energy can be about 0.1 eV too high for each Sn atom, as our fit to measured intermetallics also finds, with a wide scatter. That changes its energy above the hull only where elemental Sn is a competing phase."], "structure": {"cell": {"a": 4.692, "b": 4.7, "c": 11.116, "beta": 91.18}, "sites": [["La", "2e", 0.2433, 0.25, 0.2382], ["Au", "2e", 0.198, 0.25, 0.6377], ["Au", "2e", 0.8038, 0.25, 0.0058], ["Sn", "2e", 0.3009, 0.25, 0.8736], ["Sn", "2e", 0.7179, 0.25, 0.495]], "relaxed_in": "r²SCAN", "before_relaxation": {"source": "a calculated one from the Alexandria database", "space_group": "P2_1/m", "cell": {"a": 4.675, "b": 4.739, "c": 11.29, "beta": 90.74}, "sites": [["La", "2e", 0.2437, 0.25, 0.2379], ["Au", "2e", 0.1949, 0.25, 0.6391], ["Au", "2e", 0.7959, 0.25, 0.0069], ["Sn", "2e", 0.2956, 0.25, 0.872], ["Sn", "2e", 0.7187, 0.25, 0.4932]]}}, "values": {"formation_energy_eV_per_atom": -0.67, "energy_above_hull_meV_per_atom": 0, "cohesive_energy_eV_per_atom": 4.13, "band_gap_eV": 0.0, "states_at_fermi_level_per_eV_per_atom": 0.37, "unenhanced_sommerfeld_coefficient_mJ_per_K2_per_mol_of_atoms": 0.88, "density_g_per_cm3": 10.44, "volume_Å3_per_atom": 24.51, "magnetic_order": "none", "formation_energy_with_spin_orbit_eV_per_atom": -0.684, "band_gap_with_spin_orbit_eV": 0.0, "states_at_fermi_level_with_spin_orbit_per_eV_per_atom": 0.38, "dimensions_of_bonding": 3, "is_polar": false, "nearest_neighbours_Å": {"Au–Sn": 2.66, "La–Au": 3.27}, "neighbours": {"La": "8 Au at 3.27 to 3.76 Å and 8 Sn at 3.43 to 3.81 Å [1 more Sn at 4.07 Å]", "Au1": "5 Sn at 2.66 to 2.94 Å and 4 La (2 at 3.44 and 2 at 3.76 Å)", "Au2": "4 Sn (3 at 2.75 and 1 at 2.78 Å), 2 Au at 2.99 Å and 4 La (1 at 3.27, 2 at 3.59 and 1 at 3.72 Å) [2 more Au at 3.70 Å]", "Sn1": "5 Au (1 at 2.66, 3 at 2.75 and 1 at 2.78 Å) and 4 La (2 at 3.43 and 2 at 3.67 Å) [1 more La at 4.07 Å]", "Sn2": "4 Au (1 at 2.73, 2 at 2.81 and 1 at 2.94 Å), 2 Sn at 3.12 Å and 4 La (1 at 3.58, 2 at 3.79 and 1 at 3.81 Å) [2 more Sn at 3.54 Å]"}, "lowest_mixture_of_other_formulas": [{"formula": "La3Au6Sn5", "space_group": "Pmmn", "share_of_atoms": 0.784, "formation_energy_eV_per_atom": -0.7, "structure_is_by_analogy": true}, {"formula": "La2Au3Sn6", "space_group": "Cmcm", "share_of_atoms": 0.176, "formation_energy_eV_per_atom": -0.574, "structure_is_by_analogy": true}, {"formula": "Au2Sn3", "space_group": "Pnma", "share_of_atoms": 0.04, "formation_energy_eV_per_atom": -0.115, "structure_is_from": "our own calculations"}], "energy_above_that_mixture_meV_per_atom": -16}, "notes_on_the_results": {"notes": ["DFT reaches this structure both by itself and after a learned potential has taken the relaxation's first steps. No distortion of lower symmetry was looked for, except any that an order of spins or orbitals brings, so the crystal may be unstable against one.", "Another structure of this formula, one built by analogy with a form of LaCu₂Sn₂, in space group P4/nmm, lies 6 meV per atom above the crystal.", "No lower state came from starting with parallel or opposed spins."]}, "run_times": {"relaxation_and_ground_state": ["The learned potential PET-MAD, first guess at the structure, which DFT may not use (10 atoms): 12 s on 4 vCPUs (AMD EPYC).", "Our DFT code, r²SCAN single point, 3 runs (10 atoms): from 15 s (128 k-points, light settings) to 16 s (40 k-points, spin-polarised) on 4 vCPUs (AMD EPYC), summing to 47 s.", "Our DFT code, r²SCAN single point, 9 runs: from 9 s (10 atoms, 128 k-points, spin-polarised, light settings) to 28 s (20 atoms, 64 k-points, spin-polarised, light settings) on 16 vCPUs, summing to 2.6 min.", "Our DFT code, r²SCAN relaxation, 3 runs (10 atoms): from 8 s (60 k-points, 5 steps) to 24 s (384 k-points, 7 steps) on 16 vCPUs (AMD EPYC), summing to 52 s.", "Our DFT code, r²SCAN single point with band energies (10 atoms, 196 k-points, bands at 265 k-points): 17 s on 16 vCPUs (AMD EPYC).", "Our DFT code, r²SCAN single point with density of states (10 atoms, 72 k-points, 576-point k-mesh for the density of states): 14 s on 16 vCPUs (AMD EPYC).", "Our DFT code, r²SCAN+SOC single point with density of states (10 atoms, 72 k-points, 576-point k-mesh for the density of states): 45 s on 16 vCPUs (AMD EPYC).", "Together these used 80 vCPU-minutes."]}}